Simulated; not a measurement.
{"formula": "Sc6FeAs2", "space_group": "P-62m", "property": "surface energy and work function", "of": {"face": "(1 0 -1 0)", "termination": "Sc, with As at 0.44 Å beneath it as cut"}, "method": {"name": "r²SCAN on a slab", "program": "dft", "known_error": "In our r²SCAN tests on four faces of Fe and Ni, work functions were 0.25 to 1.0 eV too low, and Fe's mean surface energy matched measurement; other magnets' are untested."}, "notes": ["The slab was started in the crystal's magnetic order, and no other was tried at the face.", "The surface stress is rough: in our test on one face of a metal, it went from 0.8 to 1.9 N/m with the mesh and the thickness.", "The moments are sizes, for each element's outermost atoms, however deep those lie. Each is within a sphere whose radius is about 0.4 of its atom's shortest bond, so a change in that bond at the face changes the value by that alone.", "The cut breaks 21.2 Sc–As (2.82 to 2.95 Å) and 14.1 Sc–Sc (3.23 Å) bonds per nm², for the two new faces together.", "The slab is bare and stoichiometric. A learned potential (PET-OMat) chose its cut and starting positions, from which r²SCAN relaxed it. A reconstruction may have been missed, and no other thickness was tried.", "The remaining notes are on the crystal's structure and ground state.", "r²SCAN puts the magnetic metals Cr, Fe and Co too low in energy beside many of their compounds, so one that has been made can seem unstable, most of all where that element is among its competing phases.", "r²SCAN can give a metal moments that are too large, or that the real one lacks, and can choose the wrong order."], "values": {"surface_energy_J_per_m2": 0.98, "work_function_eV": 3.22, "tensile_surface_stress_averaged_over_directions_N_per_m": 0.2, "outer_atoms_move_out_from_slab_middle_A": {"Sc": -0.2}, "moment_within_spheres_of_topmost_atoms_μB": {"Fe": 2.26}, "their_moment_within_spheres_in_the_crystal_μB": {"Fe": 2.25}}, "structure": {"cell": {"a": 7.317, "c": 3.876}, "sites": [["Sc", "3f", 0.4022, 0, 0], ["Sc", "3g", 0.7546, 0, 0.5], ["Fe", "1a", 0, 0, 0], ["As", "2d", "1/3", "2/3", 0.5]], "relaxed_in": "r²SCAN", "starting_structure": "a calculated one, made by putting other elements into a structure from the Materials Project or the Crystallography Open Database and relaxing it with the learned potential PET-OMat", "slab": {"atoms": 18, "thickness_A": 12.7, "surface_cell": {"a": 3.88, "b": 7.32, "gamma": 90.0}}}, "ground_state": {"method": "r²SCAN", "program": "dft", "energy_above_hull_meV_per_atom": 23, "magnetic_order": "ferromagnetic"}, "run_times": {"this_property": ["The learned potential PET-OMat, first guess at the structure, which DFT may not use (9 atoms): 8 s on 4 vCPUs (AMD EPYC).", "The learned potential PET-OMat, screening and relaxations of candidate slabs, 3 runs (at most 96 atoms): from 31 s (1 face) to 3.6 min (10 faces) on 16 vCPUs (AMD EPYC), summing to 5.3 min.", "r²SCAN relaxation in a fixed cell (18 atoms, 50 k-points, spin-polarised, cell with vacuum, 7 steps): 19 min on 4 vCPUs (Intel Xeon Platinum 8375C).", "r²SCAN single point, 5 runs (spin-polarised): from 1.9 min (9 atoms, 1,088 k-points) to 7.7 min (9 atoms, 1,260 k-points) on 4 vCPUs, summing to 28 min.", "r²SCAN single point (27 atoms, 70 k-points, spin-polarised, cell with vacuum): 2.5 min on 16 vCPUs (AMD EPYC).", "r²SCAN relaxation in a fixed cell, 2 runs (27 atoms, spin-polarised, cell with vacuum): 60 s (25 k-points, 7 steps) and 2.7 min (30 k-points, 5 steps) on 16 vCPUs (AMD EPYC).", "Together these used 6.2 vCPU-hours.", "These runs were for 3 cuts of its faces together."]}}